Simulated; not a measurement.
{"formula": "Ag2WO4", "space_group": "Pnnm", "property": "relaxed structure and ground state", "method": {"name": "revPBE+D3", "program": "dft", "in_general": "The crystal is relaxed with density functional theory in a plane-wave PAW code, using revPBE+D3, with spin. That is revPBE, a GGA functional, with the D3(BJ) correction for dispersion forces. DFT starts from a learned potential's guess (PET-MAD or PET-OMat) where that lies near the starting structure, and from the starting structure too where the guess goes far. A few collinear magnetic orders are tried wherever a moment survives, and the relaxation keeps the starting symmetry unless such an order lowers it. All this is at 0 K, for perfectly ordered crystals, without zero-point energy, spin–orbit coupling or a Hubbard U."}, "structure": {"cell": {"a": 6.273, "b": 10.16, "c": 11.834}, "sites": [["Ag", "2a", 0, 0, 0], ["Ag", "2c", 0, 0.5, 0], ["Ag", "4e", 0, 0, 0.2725], ["Ag", "8h", 0.0161, 0.2449, 0.1417], ["W", "4f", 0, 0.5, 0.3533], ["W", "4g", 0.481, 0.7239, 0], ["O", "4g", 0.3084, 0.3957, 0], ["O", "4g", 0.3381, 0.9179, 0], ["O", "8h", 0.1585, 0.6572, 0.3862], ["O", "8h", 0.1861, 0.4259, 0.2574], ["O", "8h", 0.1896, 0.1762, 0.3834]], "relaxed_in": "revPBE+D3", "starting_structure": "a calculated one from the Materials Project", "before_relaxation": {"space_group": "Pnn2", "cell": {"a": 5.95, "b": 11.164, "c": 12.305}, "sites": [["Ag", "2a", 0, 0, 0], ["Ag", "2a", 0, 0, 0.3267], ["Ag", "2a", 0, 0, 0.6621], ["Ag", "2b", 0, 0.5, 0.3111], ["Ag", "4c", 0.0132, 0.2458, 0.1433], ["Ag", "4c", 0.0204, 0.2378, 0.4981], ["W", "2b", 0, 0.5, 0.6748], ["W", "2b", 0, 0.5, 0.964], ["W", "4c", 0.0359, 0.2494, 0.8216], ["O", "4c", 0.1276, 0.8109, 0.9366], ["O", "4c", 0.1354, 0.8114, 0.7086], ["O", "4c", 0.1497, 0.5872, 0.8205], ["O", "4c", 0.1858, 0.5795, 0.5821], ["O", "4c", 0.1921, 0.5751, 0.0567], ["O", "4c", 0.1985, 0.3666, 0.709], ["O", "4c", 0.2005, 0.3657, 0.9319], ["O", "4c", 0.2111, 0.6539, 0.3179]]}}, "values": {"volume_Å3_per_atom": 13.47, "density_g_per_cm3": 8.17, "formation_energy_eV_per_atom": -1.124, "band_gap_eV": 1.23, "least_direct_gap_eV": 1.27, "magnetic_order": "none"}, "notes_on_the_results": {"notes": ["Relaxed Ag₂WO₄: space group Pnnm, 56 atoms in the primitive cell, 13.47 Å³ per atom, 8.17 g/cm³", "The crystal began in space group Pnn2 with 56 atoms in the primitive cell, and ended within 0.03 Å of this higher symmetry.", "Neighbours: Ag1 has 6 O (2 at 2.28 and 4 at 2.99 Å, the nearest two 180° apart) and 4 Ag at 3.00 Å [4 more O at 3.56 Å]. Ag2 has 6 O (2 at 2.21 and 4 at 2.98 Å, the nearest two 180° apart) and 4 Ag at 3.09 Å [4 more O at 3.35 Å]. Ag3 has 4 O (2 at 2.14 and 2 at 2.52 Å, the nearest two 161° apart) and 2 Ag at 2.93 Å [AgO₄, with angles of 84, 106, 117 and 161°]. Ag4 has 5 O (2 at 2.22 to 2.25, 1 at 2.53 and 2 at 2.92 to 2.95 Å, the nearest two 164° apart) and 3 Ag (1 at 2.93, 1 at 3.00 and 1 at 3.09 Å) [1 more O at 3.14 Å]. W1 has 6 O (2 at 1.79, 2 at 1.92 and 2 at 2.18 Å) [WO₆ octahedron, uneven bonds, angles 74 to 101°]. W2 has 6 O (3 at 1.79 to 1.81 and 3 at 2.12 to 2.17 Å) [WO₆ octahedron, uneven bonds, angles 72 to 105°]. O1 has 1 W at 1.79 Å and 3 Ag (1 at 2.21 and 2 at 2.92 Å). O2 has 3 W (1 at 2.17 and 2 at 2.18 Å) and 1 Ag at 2.28 Å. O3 has 2 W at 1.92 and 2.12 Å and 2 Ag at 2.25 and 2.99 Å. O4 and O5 have 1 W at 1.79 to 1.81 Å and 3 Ag (1 at 2.14 to 2.22, 1 at 2.52 to 2.53 and 1 at 2.95 to 2.98 Å). The shortest W–W distance is 3.30 Å and Ag–W 3.47 Å.", "DFT ends in this structure both from the starting structure and from a learned potential's guess.", "Formation energy: −1.124 eV per atom, from fcc Ag (space group Fm-3m), bcc W (space group Im-3m) and O₂ molecules.", "Magnetism: no moments. No lower state came from starting with parallel or opposed spins.", "Band gap (revPBE+D3): 1.23 eV, indirect, from Γ to the zone-boundary point k = (0, 0.5, 0). The least direct gap is 1.27 eV, at a point near k = (0, 0.24, 0). Here k is in the reciprocal axes of the conventional cell."]}, "run_times": {"this_calculation": ["The learned potential PET-MAD, first guess at the structure, which DFT may not use (56 atoms): 23 s on 4 vCPUs (Intel Xeon).", "revPBE+D3 single point, 5 runs (56 atoms): from 45 s (8 k-points, light settings) to 3.3 min (12 k-points, spin-polarised) on 4 vCPUs (Intel Xeon), summing to 9.3 min.", "revPBE+D3 relaxation, 4 runs (56 atoms): from 14 s (8 k-points, 2 steps) to 53 s (8 k-points, 8 steps) on 16 vCPUs, summing to 2.0 min.", "revPBE+D3 single point with band energies, 3 runs (56 atoms, 12 k-points): from 13 s (bands at 17 k-points) to 30 s (bands at 40 k-points) on 16 vCPUs, summing to 58 s.", "revPBE+D3 single point with band energies (56 atoms, 12 k-points, bands at 1 k-point): 16 s on 4 vCPUs (AMD EPYC).", "s-dftd3, D3 dispersion energies at several volumes (56 atoms): 1 s on 4 vCPUs (Intel Xeon).", "Together these used 87 vCPU-minutes."]}}